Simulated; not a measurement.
{"formula": "Li4AlSbO6", "space_group": "C2", "property": "Bader charges", "method": {"name": "r²SCAN, with Bader's analysis of the density", "program": "our DFT code", "known_error": "In our tests on over 100 crystals, our DFT code's and VASP's mean charges of an element differed by 0.01 e in the median, and by about 0.3 e at most, in perchlorates, where our DFT code's match a calculation with all the electrons."}, "notes": ["A Bader charge is not an oxidation state: in a salt it's usually smaller, and in an alloy it also counts how the atoms share the space.", "Our own script averages the atoms' charges, and gives any maximum of the density on a bond between two like atoms of a non-metal or metalloid to those atoms.", "The values leave out spin–orbit coupling.", "The remaining notes are on the crystal's structure and ground state.", "The gap in r²SCAN is typically 20 to 30% too narrow, by our tests."], "structure": {"cell": {"a": 5.055, "b": 8.755, "c": 5.095, "beta": 109.28}, "sites": [["Li", "2a", 0, 0, 0], ["Li", "2a", 0, 0.3186, 0], ["Li", "2a", 0, 0.6762, 0], ["Li", "2b", 0, 0.1615, 0.5], ["Al", "2b", 0, 0.8297, 0.5], ["Sb", "2b", 0, 0.4953, 0.5], ["O", "4c", 0.2173, 0.6664, 0.728], ["O", "4c", 0.2393, 0.8387, 0.2745], ["O", "4c", 0.2477, 0.9808, 0.7248]], "relaxed_in": "r²SCAN", "starting_structure": "a calculated one from the Open Quantum Materials Database"}, "values": {"mean_charges_e": {"Li": 0.9, "Al": 2.58, "Sb": 3.02, "O": -1.53}, "mean_basin_volumes_Å3": {"Li": 2.9, "Al": 3.2, "Sb": 8.6, "O": 13.8}}, "ground_state": {"method": "r²SCAN", "program": "our DFT code", "energy_above_hull_meV_per_atom": 0, "magnetic_order": "none"}, "run_times": {"this_property": ["Our DFT code, r²SCAN single point with Bader charges (12 atoms, 360 k-points): 37 s on 4 vCPUs (Intel Xeon)."]}}